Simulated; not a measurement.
{"material": "TiCu on AlSb(001)", "family": "metallic compounds on III–V and II–VI semiconductors", "design": {"semiconductor": "AlSb", "face": "(001)", "contact": "TiCu"}, "name": "TiCu on AlSb(001)", "semiconductor": "AlSb", "semiconductor_face": "(001)", "contact": "TiCu", "contact_structure": "relaxed from COD 1524654", "contact_space_group": "P4/nmm", "spin": "none, so any magnetic order is left out", "terminating_element": null, "segregated_element": null, "method": "Periodic cells of alternating semiconductor and contact, each with two interfaces and its own orientation of the contact, which takes the strain. The learned potential PET-MAD chose each cell's endings and arrangement. Our DFT code then relaxed all but the semiconductor's middle in r²SCAN (PAW, 480 eV). A barrier joins r²SCAN's Fermi level to the bulk's HSE06 band edges through the electrostatic potential in that middle, with spin–orbit coupling in the valence edge. It and the interface energy are means of the cell's two interfaces. The interface energy is against the bulk semiconductor and the strained contact, whose strain energy is the learned potential's, at the chemical potentials given, which are in the middle of any range that is left free, and against the pure element for any added atoms. That with no reservoir has each cell at the potentials that favour it least, of those that the two crystals allow. A relaxation has settled once its forces are under 0.12 eV/Å and the next step promises under 0.03 eV, or once they are under 0.35 eV/Å and two steps have gained under 0.03 eV.", "check_against_measurements": {"summary": "This method failed its comparison with measurements on such contacts. Against 47 published barriers of cleanly laid contacts on III–V crystals, nearly all pure metals and two on an antimony-covered face, it was 0.30 eV off (root mean square), and 0.19 eV too low on average. The difference between two contacts on one crystal was 0.22 eV off, which is worse than the 0.17 eV of predicting none, though the difference between two semiconductors under one metal did beat that. These compounds, the ordered alloys and interface energies are unchecked. So these values are this method's, and aren't known to be a real contact's.", "properties": {}}, "notes": ["with one cell, the barrier is that of the arrangement found, and another search could give a different one", "every interface is clean and at 0 K; the search lets the outer 3 to 4 Å of each crystal mix, which for a reactive metal can take up most or all of the contact, as that may be only 11 Å thick", "the search is short and can miss the lowest arrangement, and the barriers have no image lowering or band bending", "the k-mesh is shifted to leave out the zone's centre, so states at a band's very edge aren't sampled; a negative barrier means that the Fermi level lies in the band, and its size is rough", "VASP supplied the band edges' small steps from the k-mesh to the true extrema, and the spin–orbit shift"], "caution": "Some of these results are doubtful; see the notes after them.", "electron_barrier_eV": 0.84, "hole_barrier_eV": 0.73, "hse06_band_gap_eV": 1.57, "interface_energy_J_per_m2": 0.52, "interface_energy_with_no_reservoir_J_per_m2": 0.88, "values_are": "means over the cells", "cells_without_a_result": 0, "barrier_standard_error_eV": 0.14, "barrier_standard_error_is": "from the 0.14 eV by which such a contact's cells usually scatter", "chemical_potentials_against_the_elements_eV": {"Al": -0.27, "Sb": -0.27, "Ti": -0.15, "Cu": -0.15}, "cells": [{"contact_face": "(001)", "contact_strains_percent": [-0.3, -0.3], "area_angstrom2": 38.2, "formula": "Al14Cu16Sb16Ti24", "electron_barrier_eV": 0.84, "hole_barrier_eV": 0.73, "interface_energy_J_per_m2": 0.52, "k_mesh": [4, 4, 1], "largest_force_eV_per_angstrom": 0.084, "relaxation_settled": true, "thickest_mixed_layer_angstrom": 0.0, "contact_atoms": 40, "contact_atoms_over_3.6_angstrom_from_the_semiconductors": 32, "structure_from_the_learned_potential": {"lattice_angstrom": [[4.37, 4.37, 0.0], [-4.37, 4.37, 0.0], [0.011, 2.187, 38.985]], "species": ["Cu", "Cu", "Cu", "Cu", "Ti", "Ti", "Ti", "Ti", "Ti", "Ti", "Ti", "Ti", "Sb", "Sb", "Al", "Al", "Sb", "Sb", "Al", "Al", "Sb", "Sb", "Al", "Al", "Sb", "Sb", "Al", "Al", "Sb", "Sb", "Al", "Al", "Sb", "Sb", "Al", "Al", "Sb", "Sb", "Al", "Al", "Sb", "Sb", "Ti", "Ti", "Ti", "Ti", "Ti", "Ti", "Ti", "Ti", "Cu", "Cu", "Cu", "Cu", "Cu", "Cu", "Cu", "Cu", "Ti", "Ti", "Ti", "Ti", "Ti", "Ti", "Ti", "Ti", "Cu", "Cu", "Cu", "Cu"], "cartesian_positions_angstrom": [[-4.356, 4.374, -15.141], [-0.013, 4.37, -15.141], [-2.183, 2.2, -15.138], [-2.187, 6.541, -15.138], [2.186, 4.37, -13.754], [-2.184, 4.37, -13.696], [0.0, 6.553, -13.678], [0.0, 2.184, -13.676], [2.185, 2.209, -11.934], [2.184, 6.531, -11.933], [0.031, 4.368, -11.905], [4.339, 4.368, -11.904], [-2.185, 4.37, -10.066], [2.185, 4.369, -9.995], [-0.016, 4.375, -8.463], [-4.355, 4.375, -8.463], [0.001, 2.19, -6.955], [0.001, 6.56, -6.955], [-2.185, 2.185, -5.408], [2.185, 2.185, -5.408], [-2.185, 4.37, -3.863], [2.185, 4.37, -3.863], [0.0, 0.0, -2.318], [0.0, 4.37, -2.318], [0.0, 2.185, -0.772], [0.0, 6.555, -0.772], [2.185, 6.555, 0.772], [2.185, 2.185, 0.772], [-2.185, 4.37, 2.318], [2.185, 4.37, 2.318], [0.0, 0.0, 3.863], [0.0, 4.37, 3.863], [0.0, 2.185, 5.408], [0.0, 6.555, 5.408], [-2.186, 2.183, 6.945], [2.184, 2.184, 6.944], [2.185, 4.369, 8.495], [-2.185, 4.369, 8.494], [-0.001, 4.373, 9.999], [4.37, 4.367, 9.998], [0.013, 2.184, 11.563], [0.014, 6.554, 11.578], [-4.358, 4.374, 13.447], [0.011, 4.363, 13.447], [-2.179, 6.553, 13.475], [-2.169, 2.183, 13.476], [2.196, 4.367, 15.221], [-2.174, 4.368, 15.222], [0.009, 6.555, 15.266], [0.01, 2.185, 15.278], [-2.177, 2.184, 16.683], [-2.17, 6.558, 16.683], [-4.361, 4.366, 16.686], [0.013, 4.373, 16.687], [-2.174, 4.371, 17.956], [0.011, 2.186, 17.961], [0.011, 6.556, 17.962], [2.196, 4.371, 17.957], [-4.359, 4.369, 19.404], [-2.174, 2.184, 19.404], [-2.174, 6.554, 19.404], [0.011, 4.369, 19.404], [-2.175, 4.371, 21.125], [0.01, 2.186, 21.126], [0.01, 6.556, 21.126], [2.195, 4.371, 21.125], [-4.359, 4.373, 22.575], [-2.174, 2.187, 22.569], [-2.174, 6.557, 22.568], [0.011, 4.373, 22.574]]}, "structure_relaxed_in_r2scan": {"lattice_angstrom": [[4.37, 4.37, 0.0], [-4.37, 4.37, 0.0], [0.01, 2.187, 38.954]], "species": ["Cu", "Cu", "Cu", "Cu", "Ti", "Ti", "Ti", "Ti", "Ti", "Ti", "Ti", "Ti", "Sb", "Sb", "Al", "Al", "Sb", "Sb", "Al", "Al", "Sb", "Sb", "Al", "Al", "Sb", "Sb", "Al", "Al", "Sb", "Sb", "Al", "Al", "Sb", "Sb", "Al", "Al", "Sb", "Sb", "Al", "Al", "Sb", "Sb", "Ti", "Ti", "Ti", "Ti", "Ti", "Ti", "Ti", "Ti", "Cu", "Cu", "Cu", "Cu", "Cu", "Cu", "Cu", "Cu", "Ti", "Ti", "Ti", "Ti", "Ti", "Ti", "Ti", "Ti", "Cu", "Cu", "Cu", "Cu"], "cartesian_positions_angstrom": [[-4.353, 4.37, -15.122], [-0.016, 4.37, -15.122], [-2.185, 2.202, -15.123], [-2.185, 6.537, -15.122], [2.185, 4.37, -13.755], [-2.185, 4.369, -13.685], [0.0, 6.555, -13.688], [0.0, 2.184, -13.688], [2.186, 2.228, -11.941], [2.185, 6.511, -11.941], [0.044, 4.37, -11.953], [4.327, 4.37, -11.953], [-2.185, 4.37, -10.082], [2.185, 4.369, -9.972], [-0.019, 4.371, -8.458], [-4.351, 4.372, -8.458], [0.0, 2.186, -6.942], [0.0, 6.557, -6.943], [-2.185, 2.185, -5.408], [2.185, 2.185, -5.408], [-2.185, 4.37, -3.863], [2.185, 4.37, -3.863], [0.0, 0.0, -2.318], [0.0, 4.37, -2.318], [0.0, 2.185, -0.772], [0.0, 6.555, -0.772], [2.185, 6.555, 0.772], [2.185, 2.185, 0.772], [-2.185, 4.37, 2.318], [2.185, 4.37, 2.318], [0.0, 0.0, 3.863], [0.0, 4.37, 3.863], [0.0, 2.185, 5.408], [0.0, 6.555, 5.408], [-2.184, 2.185, 6.943], [2.184, 2.185, 6.943], [2.187, 4.37, 8.48], [-2.184, 4.37, 8.48], [0.002, 4.374, 9.996], [4.372, 4.366, 9.996], [0.011, 2.186, 11.557], [0.011, 6.556, 11.578], [-4.36, 4.38, 13.501], [0.01, 4.362, 13.501], [-2.183, 6.556, 13.492], [-2.167, 2.186, 13.492], [2.195, 4.372, 15.239], [-2.175, 4.371, 15.239], [0.01, 6.556, 15.272], [0.011, 2.186, 15.284], [-2.178, 2.186, 16.677], [-2.171, 6.557, 16.676], [-4.36, 4.368, 16.678], [0.01, 4.374, 16.678], [-2.175, 4.373, 17.958], [0.012, 2.186, 17.965], [0.01, 6.556, 17.965], [2.195, 4.37, 17.958], [-4.36, 4.372, 19.369], [-2.174, 2.187, 19.373], [-2.175, 6.557, 19.376], [0.01, 4.372, 19.37], [-2.175, 4.371, 21.135], [0.011, 2.187, 21.143], [0.01, 6.557, 21.143], [2.196, 4.373, 21.135], [-4.36, 4.372, 22.552], [-2.175, 2.186, 22.544], [-2.174, 6.557, 22.546], [0.011, 4.372, 22.552]]}}], "notes_on_the_results": {"notes": ["in cell 1 the two interfaces together are rich in the semiconductor's anions, as the search could choose among a face's endings and add atoms; a real contact with fewer to draw on could have another barrier", "the search could add or remove atoms at the chemical potentials given, as if from a reservoir, and the interface energy includes what that gained; had the two crystals been their only source, with pure elements left over, the same cells would give 0.88 J/m², or less if those elements reacted in turn"]}, "run_times": ["structure search with the learned potential PET-MAD (70 atoms): 508 s on 16 vCPUs (AMD EPYC).", "r²SCAN relaxation in our DFT code (70 atoms): 51 s on 16 vCPUs (AMD EPYC).", "r²SCAN single point in our DFT code (70 atoms): 271 s on 16 vCPUs (Intel Xeon)."]}